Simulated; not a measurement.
{"formula": "HfSnSi2O7", "space_group": "C2", "property": "point defect", "of": {"defect": "Nd on Sn's site"}, "method": {"name": "r²SCAN supercell at one k-point, searched from several starting structures in PBEsol, corrected for its size, and set against HSE06's band edges, with the 4f electrons of Nd held in the core, as many as Nd³⁺ has", "program": "VASP 6.6.1, with our DFT code for the band edges and the permittivity, and pydefect 0.10.1 for the correction", "known_error": "This sort of defect wasn't checked systematically, but donors' levels deeper than 0.1 eV were 0.4 eV from measured ones on average, and anion vacancies' 0.6 eV; any level at which the 4f shell of Nd gains or loses an electron is missing, and so is any charge that needs one; formation energies were 0.5 eV off for Schottky and Frenkel pairs, nearly all in halides, and a like calculation of neutral oxygen vacancies was 0.8 eV off."}, "notes": ["Charges from +1 to −1 were calculated, in a supercell of 88 atoms whose images lie 10.6 Å apart. There, at one mean-value k-point, away from Γ, VASP relaxed eleven defect structures with PBEsol, and then, with r²SCAN, the best at each charge that the defect held. A relaxation stops, often at its first step in the second functional, once it is predicted to gain under 4 meV more in the first or 8 meV in the second, and that gain is counted. One that runs out of steps may have up to 50 meV left. The size correction (after Kumagai and Oba) uses a static permittivity of 11 to 68 by axis.", "The band edges are HSE06's, by our DFT code, 4.2 eV apart. Aligned by the mean electrostatic potential, HSE06's valence-band top lies 0.46 eV below r²SCAN's, and its conduction-band bottom 0.28 eV above r²SCAN's, whose gap is 3.42 eV with the supercell's settings. These values leave out spin–orbit coupling, which narrows the ground state's gap by 0.04 eV. Unless it is said below, a deep level stays put while those edges move, so its depth changes by that edge's shift.", "The 4f electrons of Nd are held in the core, so any band edge, level or trapping that they would bring is left out.", "Only the nearest neighbours are listed, so longer bonds may be left out.", "The remaining notes are on the crystal's structure and ground state.", "The gap in r²SCAN is typically 20 to 30% too narrow, by our tests."], "caution": "Some of these results are doubtful; see the notes after them.", "values": {"stable_charges": null, "transition_levels": null, "formation_energy_with_fermi_level_at_valence_band_top_eV": null, "formation_energy_with_fermi_level_in_mid_gap_eV": null}, "structure": {"cell": {"a": 7.013, "b": 8.667, "c": 4.661, "beta": 100.49}, "sites": [["Hf", "2a", 0, 0, 0], ["Sn", "2a", 0, 0.3931, 0], ["Si", "4c", 0.2111, 0.6812, 0.428], ["O", "2b", 0, 0.6268, 0.5], ["O", "4c", 0.1373, 0.1926, 0.2632], ["O", "4c", 0.1808, 0.8404, 0.2381], ["O", "4c", 0.2081, 0.0447, 0.7575]], "relaxed_in": "r²SCAN", "starting_structure": "a calculated one from the Open Quantum Materials Database"}, "ground_state": {"method": "r²SCAN", "program": "our DFT code", "energy_above_hull_meV_per_atom": 97, "magnetic_order": "none"}, "notes_on_the_results": {"notes": ["The defect's levels aren't settled, since at a charge of −1 the whole cell rearranged. Started from the same rearrangement, the perfect supercell gains nothing that matters in PBEsol, so the rearrangement is the defect's own, and reaches too far for this cell.", "The study goes on without counting those runs of the defect, so none of the numbers below is settled. That leaves no calculated state at a charge of −1, though one there may be stable. It may lie far lower, so any formation energy below may be far too high, and any charge beyond those that were calculated is a guess. As the Fermi level rises through the gap, the defect's charge goes from +1 to 0. (+1/0) lies 2.85 eV above the valence-band top and 1.31 eV below the conduction-band bottom: its electron traps itself on a pair of Sn that were 4.62 Å apart. That comes from the closed shell's own orbital, counted from the band edge, which avoids the self-interaction that spreads such a carrier. This level moves with that edge, so HSE06's shift is no part of its depth. A missing state could only deepen the donor level.", "At a charge of +1, it has 8 O at 2.34 to 2.80 Å, where Sn had 6 O at 2.24 to 2.71 Å. At a charge of 0 the defect has the trapped electron. It is shared by two Sn, which close from 4.62 to 3.30 Å and hold 36% and 34% of its orbital.", "Formation energy, not settled: −0.14 eV with the Fermi level in mid-gap (−2.22 eV at the valence-band top and 0.63 eV at the conduction-band bottom), under the conditions of growth that favour the defect most, with chemical potentials, counted from the elements at 0 K, of −5.68 eV for Nd and 0.00 eV for Sn, in equilibrium with elemental Sn, solid SiO₂ from the Materials Project, solid SnO₂ from the Materials Project and solid Nd₂Si₂O₇ from the Materials Project. Where the energy is below zero, the defect would form until it had moved the Fermi level. These energies put the crystal 97 meV per atom above its competing phases of other formulas, so it is taken as level with them, which narrows the chemical potentials' range or fixes them.", "At a charge of 0 the defect can capture a hole from the valence-band top, which frees 2.85 eV. Its luminescence isn't settled, since its levels aren't, so these numbers are only for information. The atoms then move, by 12.5 amu^½ Å in mass-weighted distance, and give 1.40 eV to phonons, so the emission peaks at 1.46 eV. Of that relaxation, 0.36 eV is the correction for the cell's size, mostly for the ions' polarisation beyond it. The motion and its forces are only those within the cell. By the forces that set off that motion, the phonons' mean energy is 38 meV, and so the Huang–Rhys factor is 37. That makes the band 0.54 eV wide at half its height in the cold, and 0.69 eV at 300 K. The two states' parabolas cross 0.38 eV up, which is the classical barrier to capture without light. Any error in HSE06's gap passes into these energies.", "These further numbers aren't settled. A state at a charge of −1 isn't counted, since the whole cell rearranged. If it is counted, then by r²SCAN's own states, at +1, 0 and −1, without the trapped one, (0/−1) lies 0.89 eV below the conduction-band bottom."]}, "run_times": {"this_property": ["Our DFT code, r²SCAN single point (11 atoms, 75 k-points): 14 s on 4 vCPUs (Intel Xeon).", "Our DFT code, HSE06 single point (11 atoms, 36 k-points): 23 s on 16 vCPUs (AMD EPYC).", "Our DFT code, r²SCAN single point with band energies (11 atoms, 196 k-points, bands at 4 k-points): 20 s on 4 vCPUs (Intel Xeon).", "Our DFT code, r²SCAN DFPT Γ-point phonons, permittivity and Born charges with their ground state (11 atoms, 75 k-points, further k-points of its own for the field's response): 23 s on 16 vCPUs (AMD EPYC).", "pydefect, finite-size charge corrections, 16 runs: 2 to 4 s each on 4 vCPUs, summing to 45 s.", "Its runs, timed or not, include those on the perfect crystal, and any on an element, but not those behind its hull of competing phases."]}}